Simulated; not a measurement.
{"formula": "PoO2", "space_group": "Fm-3m", "property": "orbital make-up of the electronic states", "method": {"name": "r²SCAN, with Löwdin's projections of the states", "program": "our DFT code", "known_error": "In our tests on 61 crystals, our DFT code and VASP agreed within 0.05 eV on a centre and 1 point on a share nine times in ten, but another choice of orbitals often changes a share by 10 to 60% of itself, and typically moves a centre by 0.1 eV, or by 0.3 for an early metal's d and 0.7 for a metal's p."}, "notes": ["Our DFT code projects the states on free atoms' orbitals, made orthogonal by Löwdin's method, and our own script averages over energy, so counts and shares are approximate.", "A shell's centre is the mean energy of the middle 80% of its filled states, over all its element's atoms, and its marks are the means around their 10% and 90% points. Its count includes its share of the bonds, so a formally empty shell has one too.", "What a shell has below the lowest energy that is counted, as in the 2s bands of N, O and F, is left out, so its count can be short.", "Energies are from the valence-band top, and states are counted down to −12 eV. A shell may have gaps between its marks, so its centre is a mean and needn't be a level. Weight in a distant band can pull a mark far out, and the centre too.", "The shares of the highest filled and the lowest empty state are means over any states that are degenerate with them. Those within 0.3 eV can differ, since a flatter band nearby can outweigh that state.", "The rest of the states lies in shells that aren't named, such as most elements' outer s, or in no orbital, as between the atoms.", "These states are calculated without spin–orbit coupling, which would split Po 6p.", "The remaining notes are on the crystal's structure and ground state.", "A real form can lie above another if it is made at high pressure or temperature. DFT can also misrank two forms, as r²SCAN puts rutile above anatase, and hcp Co above bcc.", "Nearly all the compounds of Po from which the hull is built are copies of like elements' compounds, so a missing competing phase is likelier than usual.", "Without spin–orbit coupling, the gap in r²SCAN of a compound of Pb, Bi or Po can be far wider than the real one, as it is in PbTe and Bi₂Te₃.", "With spin–orbit coupling a gap in r²SCAN is usually too narrow, so it needn't be nearer the real one than the gap without."], "caution": "The crystal's structure or ground state is in some doubt; see the notes after the results.", "structure": {"cell": {"a": 5.453}, "sites": [["Po", "4a", 0, 0, 0], ["O", "8c", 0.25, 0.25, 0.25]], "relaxed_in": "r²SCAN", "starting_structure": "a measured one from the Crystallography Open Database"}, "values": {"filled_shells": {"Po 6p": {"electrons_per_atom": 1.6, "centre_eV": -4.9, "lower_mark_eV": -6.2, "upper_mark_eV": -3.1}, "O 2p": {"electrons_per_atom": 4.9, "centre_eV": -2.79, "lower_mark_eV": -5.6, "upper_mark_eV": -0.9}}, "shares_within_0.3_eV_of_the_valence_band_top_percent": {"O 2p": 84, "the rest": 16}, "shares_within_0.3_eV_of_the_conduction_band_bottom_percent": {"Po 6p": 73, "O 2p": 6, "the rest": 21}, "shares_of_the_highest_filled_state_percent": {"O 2p": 84, "the rest": 16}, "shares_of_the_lowest_empty_state_percent": {"Po 6p": 75, "O 2p": 3, "the rest": 22}}, "ground_state": {"method": "r²SCAN", "program": "our DFT code", "energy_above_hull_meV_per_atom": 73, "magnetic_order": "none"}, "notes_on_the_results": {"notes": ["The remaining notes are on the crystal's structure and ground state.", "Its volume ends 9% smaller than in the measured structure from which it began, which is beyond the usual error.", "The crystal lies 73 meV per atom above another structure of this formula, one built by analogy with a form of TeO₂, in space group Pbca."]}, "run_times": {"this_property": ["Our DFT code, r²SCAN single point with density of states (3 atoms, 8×8×8 k-mesh, 18×18×18 k-mesh for the density of states): 6 s on 4 vCPUs (AMD EPYC)."]}}